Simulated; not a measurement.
{"fragment": "Mo(PF3)6", "formula": "MoP6F18", "covered_by": "PF3*, 3 in the cell, or 1.8 a nm²", "face": "tetragonal MoSi₂(112)", "about": "Part of a network of reactions for the thermal atomic layer deposition of MoSi2 on itself. The slab was cut from the crystal at rev-vdW-DF2's lattice (a = 3.215, c = 7.867 Å), and is 8.3 Å thick, with its lowest 57% of atoms held and Si outermost. In rev-vdW-DF2 it had the lowest surface energy of 19 endings of 9 low-index faces that aren't polar, each in its smallest cell, at chemical potentials midway between those of the film's equilibria with its two neighbouring solids. In rev-vdW-DF2's tests of this slab with Cl, CO and an adatom, a finer k-mesh than the energies' moved an energy of adsorption by up to 0.02 eV (1.8%), a wider cell (where the site was the same) by 0.03 eV (2.3%), and more held layers by 0.09 eV (7.4%), where the percentages are of those energies' mean size. Its outer atoms shift off their symmetric places, in patterns that lie within 0.02 eV a cell of one another. The film is taken to be this form of the crystal, though it may grow in another, or be amorphous.", "method": "Plane-wave PAW DFT in our DFT code. rev-vdW-DF2 made the structures and vibrations, from starts that learned potentials proposed, and r²SCAN+rVV10, optB88-vdW and RPBE are single points on those structures. optB88-vdW is close kin to rev-vdW-DF2, so their agreement shows little. RPBE has no dispersion, so it binds large fragments too weakly, to the slab and to each other. A star marks what is adsorbed. Energies are electronic, with no zero-point energy unless they say so. PET-MAD ran with D3 dispersion. The slab is Mo32Si80, with its lowest 64 atoms held, in a cell of 1.65 nm² by 30 Å, with a dipole correction. Its k-mesh is 2×2 shifted for structures and 2×2 shifted for energies, which are extrapolated from a Gaussian smearing of 0.2 eV. Each energy had a search for lower electronic states. rev-vdW-DF2's also tested for a magnet, and the other methods have spin only where it found one. In a bond or a structure the slab's atoms are marked (s) and the layer's (l), and z is from the slab's highest atom under the layer alone. Atoms count as bonded within 1.22 times the sum of their covalent radii plus 0.1 Å, and hollows of different stacking aren't told apart. Wavenumbers are with the slab held still, so by the reduced mass the stretch of a bond to one of its atoms is too low, by up to about half where that atom is much the lighter. The layer is held still too, so the stretch of a heavy atom's bond to one of its light atoms can be several times too low. The layer's copies are spectators, and whatever the equation names is added to them. Every structure has that same count, which stay whole on the slab but are arranged anew, and its energy is taken against the layer alone, as its own search arranged it, which needn't be the lowest way. What is added can squeeze the spectators into the rest of a small cell, which can cost more than on a wide face at this coverage. Only a metal atom that is added, bare or in a complex, may bond to spectators, and not if one of its ligands is their like. Any other bond to one counts as another species, and so as another step. Whether such a layer would form, or last at a process's temperature, isn't tested here.", "the_layer_alone_in_rev-vdW-DF2": {"copies_by_their_bonds": {"P to 1 Si": 1, "P to 1 Mo": 1, "P to 1 Mo and 1 Si": 1}}, "known_errors": ["Against 9 binding energies of H, O and small molecules on Ru, Rh and Ir, derived from measurements, the mean absolute error was 0.33 eV (29% of the mean size) in rev-vdW-DF2, 0.49 (43%) in r²SCAN+rVV10, 0.33 (29%) in optB88-vdW and 0.29 (25%) in RPBE. In rev-vdW-DF2, all of them were too strong. RPBE's error is mostly that of NH₃ and two alkanes, which it binds too weakly or not at all. In rev-vdW-DF2, 7 differences between them of over 0.2 eV (0.61 on average) were 25% off, and 100% had the right sign. So rev-vdW-DF2 missed our pass mark (0.2 eV and 25%, with differences under 50% off and 85% right in sign). Trends between faces are barely tested. No measured case had a halogen, a precursor or a large ligand, or was on Mo or a compound.", "In all 26 whole reactions that were checked against tabulated enthalpies (of metal halides, carbonyls and RuO₄), all four methods put the way from the gaseous precursor to the film too far uphill, by a mean 1.6 to 1.9 eV a molecule (47% to 57% of the mean size). Their spread doesn't show this error, and how it's shared among the steps is unknown.", "That check is of clean faces. Among spectators only two values were checked, water's binding among O on Ru and CO's barrier to burning among O on Rh (with 0.44 of a layer, against the measured 0.5), and the mean absolute error was 0.18 eV (20% of the mean size) in rev-vdW-DF2, 0.33 (37%) in r²SCAN+rVV10, 0.18 (21%) in optB88-vdW and 0.27 (30%) in RPBE. These are too few for a pass.", "A lower arrangement may exist. A fragment that is no step's reactant has seldom had such a start.", "Of 161 random states and tops on covered faces, a search twice as long from another seed found one lower by over 0.1 eV for 29 (18%), by 1.12 eV at most, and only a higher one for 25. It found one for 1 of the 2 that had none.", "In 14 random cases with no spin in the narrower cells, VASP's r²SCAN+rVV10 gave the saddles' heights over their two ends within 0.008 eV of this program's on average (1.0% of their mean size), and 0.04 eV at worst."], "search": "The learned potential PET-MAD relaxed 56 starts, and then 32 changes to the lowest. The starts brought the free molecule down onto the layer or into a hole in it, or took its poses from the clean face, so a lower form may lie behind a barrier. Some were set aside, as a spectator broke up (1 start). Another learned potential relaxed the lowest again. DFT relaxed 4 of the proposed structures.", "reaction": "Mo(PF3)6(g) → Mo(PF3)6*", "its_energy_eV": {"covered": {"rev-vdW-DF2": -0.66, "r²SCAN+rVV10": -0.82, "optB88-vdW": -0.96, "RPBE": 0.42, "range": "1.38 eV, 193% of their mean size (0.30 eV without RPBE)", "signs": "differ, but only by RPBE's"}, "clean": {"rev-vdW-DF2": -0.51, "r²SCAN+rVV10": -0.64, "optB88-vdW": -0.73, "RPBE": 0.34}}, "rise_from_the_clean_face_eV": {"rev-vdW-DF2": -0.14, "r²SCAN+rVV10": -0.18, "optB88-vdW": -0.23, "RPBE": 0.08, "range": "0.31 eV, 197% of their mean size (0.09 eV without RPBE)", "signs": "differ, but only by RPBE's"}, "in_rev-vdW-DF2": {"bonded": "it lies clear of the slab", "bonded_on_the_clean_face": "no bond to the slab", "bonds_to_the_slab_Å": "none, and the nearest contact is 3.29 Å", "own_bonds_Å": {"Mo1–P3": 2.37, "F2–P3": 1.58, "P3–F4": 1.57, "P3–F5": 1.58, "Mo1–P7": 2.37, "F6–P7": 1.58, "P7–F8": 1.58, "P7–F9": 1.58, "Mo1–P11": 2.37, "F10–P11": 1.58, "P11–F12": 1.58, "P11–F13": 1.58, "Mo1–P15": 2.37, "F14–P15": 1.58, "P15–F16": 1.58, "P15–F17": 1.58, "Mo1–P19": 2.38, "F18–P19": 1.57, "P19–F20": 1.58, "P19–F21": 1.58, "Mo1–P23": 2.36, "F22–P23": 1.58, "P23–F24": 1.58, "P23–F25": 1.58}, "bader_charge_e": -0.11, "bader_charges_e": {"Mo1": 0.62, "F2": -0.79, "P3": 2.26, "F4": -0.79, "F5": -0.79, "F6": -0.79, "P7": 2.25, "F8": -0.81, "F9": -0.81, "F10": -0.81, "P11": 2.26, "F12": -0.79, "F13": -0.8, "F14": -0.79, "P15": 2.26, "F16": -0.79, "F17": -0.79, "F18": -0.8, "P19": 2.26, "F20": -0.79, "F21": -0.8, "F22": -0.79, "P23": 2.25, "F24": -0.79, "F25": -0.79}, "work_function_eV": {"the_layer_alone": 4.66, "with_it": 4.64}, "wavenumbers_cm-1": "7 11 16 16 21 22 24 25 28 43 47 50 55 62 65 76 82 86 90 92 92 168 170 171 193 193 197 198 199 200 203 205 206 212 215 216 314 316 318 340 342 346 356 357 358 360 363 364 404 404 405 466 467 476 479 481 506 784 788 793 802 804 807 808 811 822 822 824 837 840 844 849 853 861 908", "to_the_nearest_spectators_Å": ["F20–F(l) 2.95", "F13–F(l) 3.15", "F18–F(l) 3.48"], "structure_Å": "Mo1 0.00 0.00 4.90; F2 -2.31 2.41 5.62; P3 -1.29 1.41 6.30; F4 -0.57 2.45 7.24; F5 -2.27 0.79 7.37; F6 2.14 -2.56 4.17; P7 1.31 -1.40 3.50; F8 0.64 -2.28 2.37; F9 2.48 -0.78 2.64; F10 -2.30 0.57 2.34; P11 -1.95 -0.33 3.59; F12 -3.35 -0.22 4.31; F13 -2.18 -1.75 2.92; F14 1.73 0.74 7.78; P15 1.90 0.23 6.30; F16 3.08 1.19 5.87; F17 2.77 -1.05 6.62; F18 1.93 2.02 2.84; P19 0.65 1.97 3.75; F20 0.99 3.23 4.65; F21 -0.36 2.69 2.77; F22 -2.20 -2.15 6.41; P23 -0.66 -1.88 6.17; F24 -0.27 -3.34 5.70; F25 -0.19 -2.01 7.67; F(l) 0.66 5.53 2.83; F(l) -3.34 -4.55 2.07; F(l) 3.76 4.86 2.01"}, "run_times": ["a search for a fragment's layers with the learned potential PET-MAD (156 atoms): 4,316 s on 16 vCPUs (AMD EPYC).", "anneals by molecular dynamics, and relaxations with a learned potential, and not DFT (124 atoms): 31 s on one shared H100.", "relaxations with a learned potential, and not DFT, 2 runs (124 to 149 atoms): 2 to 3 s each on one shared H100.", "rev-vdW-DF2 relaxation of a slab in our DFT code, 9 runs (124 to 149 atoms): 153 to 1,366 s each on 16 vCPUs (AMD EPYC, Intel Xeon).", "rev-vdW-DF2 single point on a slab in our DFT code, with a search for lower electronic states, 6 runs (124 to 149 atoms): 46 to 300 s each on 16 vCPUs (AMD EPYC, Intel Xeon).", "a search for a fragment's poses with the learned potential PET-MAD (137 atoms): 2,255 s on 16 vCPUs (AMD EPYC).", "a search for a fragment's poses among spectators with the learned potential PET-MAD (149 atoms): 1,036 s on 16 vCPUs (Intel Xeon).", "r²SCAN+rVV10 single point on a slab in our DFT code, with a search for lower electronic states, 3 runs (124 to 149 atoms): 118 to 591 s each on 16 vCPUs (AMD EPYC, Intel Xeon).", "optB88-vdW single point on a slab in our DFT code, with a search for lower electronic states, 3 runs (124 to 149 atoms): 70 to 119 s each on 16 vCPUs (Intel Xeon).", "RPBE single point on a slab in our DFT code, with a search for lower electronic states, 3 runs (124 to 149 atoms): 50 to 90 s each on 16 vCPUs (AMD EPYC, Intel Xeon).", "rev-vdW-DF2 force constants of an adsorbate by finite differences in our DFT code, 5 runs (149 atoms): 552 to 1,522 s each on 16 vCPUs (AMD EPYC, Intel Xeon)."]}